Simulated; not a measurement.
{"step": "Zr(cyclo[C(CH2)CHCHCHCH])(CH3O)(MeCp)(CH3)* → Zr(CH3O)(MeCp)(CH3)* + cyclo[C(CH2)CHCHCHCH]*", "abbreviations": {"MeCp": "methylcyclopentadienyl, C6H7"}, "face": "D0₂₃-ZrAl₃(110)", "about": "Part of a network of reactions for the thermal atomic layer deposition of ZrAl3 on itself. The slab was cut from the crystal at rev-vdW-DF2's lattice (a = 4.007, c = 17.296 Å), and is 8.6 Å thick, with its lowest 57% of atoms held and Al outermost. In rev-vdW-DF2 it had the lowest surface energy of 26 endings of 5 low-index faces that aren't polar, each in its smallest cell, at chemical potentials midway between those of the film's equilibria with its two neighbouring solids. In rev-vdW-DF2's tests of this slab with Cl, CO and an adatom, a finer k-mesh than the energies' moved an energy of adsorption by up to 0.03 eV (1.9%), a wider cell (where the site was the same) by 0.01 eV (0.7%), and more held layers by 0.05 eV (3.6%), where the percentages are of those energies' mean size. The film is taken to be this form of the crystal, though it may grow in another, or be amorphous.", "method": "Plane-wave PAW DFT in our DFT code. rev-vdW-DF2 made the structures and vibrations, from starts that learned potentials proposed, and r²SCAN+rVV10, optB88-vdW and RPBE are single points on those structures. optB88-vdW is close kin to rev-vdW-DF2, so their agreement shows little, and RPBE has no dispersion, so it binds large fragments too weakly. A star marks what is adsorbed. Each fragment is alone in its cell on a clean face, where a film that grows is crowded and rough. Energies are electronic, with no zero-point energy unless they say so. The slab is Al110Zr30, with its lowest 80 atoms held, in a cell of 2.45 nm² by 27.5 Å, with a dipole correction. Its k-mesh is 2×2 shifted for structures and 2×2 shifted for energies, which are extrapolated from a Gaussian smearing of 0.2 eV. Each energy had a search for lower electronic states. rev-vdW-DF2's also tested for a magnet, and the other methods have spin only where it found one. Wavenumbers are with the slab held still, so by the reduced mass the stretch of a bond to one of its atoms is too low, by up to about half where that atom is much the lighter. Reactants and products are each at their lowest found, and apart, from runs that aren't among those timed here. Atoms count as bonded within 1.22 times the sum of their covalent radii plus 0.1 Å, and hollows of different stacking aren't told apart.", "search": "The learned potential PET-MAD began 32 scans, and refined the lowest, which it also tried at 24 other places. Another learned potential climbed from 32 copies of the lowest tops. DFT tried 4 of the lowest paths, and a lower one may exist. Moves between sites and conformers are taken to be faster than the step. One calculator jumped between all these structures, which is the likely cause of any warning on its trajectory's energy.", "known_errors": ["Against 15 barriers of small molecules on Ru, Rh, Ir and NiAl, derived from measurements (three are those of functionals that match molecular beams, one of them RPBE), the mean absolute error was 0.41 eV (46% of the mean size) in rev-vdW-DF2, 0.50 (55%) in r²SCAN+rVV10, 0.35 (39%) in optB88-vdW and 0.16 (18%) in RPBE. On average rev-vdW-DF2 put the 7 from the gas 0.56 eV (77%) too low, the 5 splittings on the surface 0.29 eV (31%) too low and the 3 recombinations 0.28 eV (22%) too high. In rev-vdW-DF2, 29 differences between them of over 0.2 eV (0.87 on average) were 58% off, and 86% had the right sign. So rev-vdW-DF2 missed our pass mark (0.2 eV and 25%, with differences under 50% off and 85% right in sign). RPBE met it. Trends between faces are barely tested. No measured case had a halogen, a precursor or a large ligand, or was on Mo or a silicide.", "In all 26 whole reactions that were checked against tabulated enthalpies (of metal halides, carbonyls and RuO₄), all four methods put the way from the gaseous precursor to the film too far uphill, by a mean 1.6 to 1.9 eV a molecule (47% to 57% of the mean size). Their spread doesn't show this error, and how it's shared among the steps is unknown.", "A random 162 steps were searched again on PET-MAD alone, about three times as hard and from another seed. In rev-vdW-DF2 its top was over 0.1 eV lower (about 14% of a typical barrier) in 24, and that much higher in 11. Only 10 of the lower ones were converged saddles that lead to the products, and those were at most 0.5 eV lower.", "As a test of the program alone, VASP made r²SCAN+rVV10 single points on the same structures for 1099 steps of smaller fragments without spin. Its barriers differed from our DFT code's by a mean 0.004 eV (0.6% of their mean size), and by at most 0.03."], "outcome": "The top is a saddle that was converged on DFT's forces, with a negative curvature along its mode. DFT relaxations from its two sides gave the structures before and after it. Those could stop at 0.05 eV/Å, so either may be a shelf and no true minimum. The saddle's mode hardly changes the reacting Zr–C distance, so it's mainly another motion, such as a turn, a slide or an approach to the slab.", "top_above_the_reactants_eV": {"rev-vdW-DF2": 1.17, "r²SCAN+rVV10": 1.19, "optB88-vdW": 1.27, "RPBE": 1.62, "range": "0.45 eV, 34% of their mean size (0.10 eV without RPBE)"}, "reaction_energy_eV": {"rev-vdW-DF2": -0.41, "r²SCAN+rVV10": -0.41, "optB88-vdW": -0.23, "RPBE": -0.28, "range": "0.18 eV, 54% of their mean size (0.18 eV without RPBE)", "signs": "agree"}, "rates": {"about": "By transition-state theory, at kT/h over the highest in free energy of the top and the two sides, with no tunnelling, diffusion or count of equivalent paths. Where two fragments meet, a constant is per site, and is to be multiplied by both coverages. The adsorbate's atoms vibrate harmonically on a rigid slab, with imaginary modes and those under 50 cm⁻¹ raised to that, which understates the entropy of what is loosely bound.", "°C": [200, 300, 400], "forward": {"rev-vdW-DF2_zero_point_change_to_the_top_eV": -0.05, "rev-vdW-DF2_prefactor_over_the_top_at_300_°C_per_s": "2.3e+12", "log10_rate_constant_per_s": {"rev-vdW-DF2": [0.4, 2.5, 4.0], "r²SCAN+rVV10": [0.2, 2.3, 3.8], "optB88-vdW": [-0.6, 1.7, 3.3], "RPBE": [-4.4, -1.4, 0.7], "range": [4.8, 3.9, 3.3], "range_without_RPBE": [1.0, 0.8, 0.7]}}, "backward": {"rev-vdW-DF2_zero_point_change_to_the_top_eV": 0.03, "rev-vdW-DF2_prefactor_over_the_top_at_300_°C_per_s": "2.3e+11", "log10_rate_constant_per_s": {"rev-vdW-DF2": [-5.7, -2.7, -0.7], "r²SCAN+rVV10": [-5.9, -2.9, -0.8], "optB88-vdW": [-4.8, -2.0, -0.1], "RPBE": [-9.1, -5.6, -3.1], "range": [4.3, 3.6, 3.0], "range_without_RPBE": [1.1, 0.9, 0.7]}}}, "in_rev-vdW-DF2": {"apart": {"Zr(cyclo[C(CH2)CHCHCHCH])(CH3O)(MeCp)(CH3)*": "C to 1 Al; O to 1 Al", "Zr(CH3O)(MeCp)(CH3)*": "Zr to 5 Al; C to 1 Al; O to 1 Al", "cyclo[C(CH2)CHCHCHCH]*": "C to 1 Al (×4)"}, "along_the_path": {"before": {"eV_against_the_top_on_the_structures_mesh": -0.93, "parting_Zr1–C10_Å": 2.49, "bonded": "Zr to 2 Al; C to 1 Al (×2); O to 1 Al"}, "top": {"eV_against_the_top_on_the_structures_mesh": 0.0, "parting_Zr1–C10_Å": 2.45, "bonded": "Zr to 3 Al; C to 2 Al; C to 1 Al; O to 1 Al"}, "after": {"eV_against_the_top_on_the_structures_mesh": -1.07, "parting_Zr1–C10_Å": 4.16, "bonded": "Zr to 5 Al; C to 1 Al (×3); O to 1 Al"}}, "at_the_top": {"bonds_to_the_slab_Å": {"Zr1–Al(s)": [3.03, 3.14, 3.46], "C2–Al(s)": [2.19, 2.41], "C14–Al(s)": [2.09], "O35–Al(s)": [1.84]}, "own_bonds_Å": {"C2–C5": 1.48, "C5–C6": 1.44, "C6–C8": 1.38, "Zr1–C10": 2.45, "C8–C10": 1.45, "C5–C12": 1.4, "C10–C12": 1.45, "Zr1–C14": 2.67, "Zr1–H16": 2.31, "Zr1–C22": 2.68, "C18–C22": 1.5, "Zr1–C23": 2.58, "C22–C23": 1.42, "Zr1–C25": 2.51, "C23–C25": 1.42, "Zr1–C27": 2.49, "C25–C27": 1.42, "Zr1–C29": 2.58, "C22–C29": 1.42, "C27–C29": 1.42, "Zr1–O35": 2.19, "C31–O35": 1.43}, "bader_charge_e": -1.54, "bader_charges_e": {"Zr1": 1.84, "C2": -0.72, "C5": -0.06, "C6": -0.08, "C8": -0.07, "C10": -0.29, "C12": -0.11, "C14": -0.75, "C18": 0.03, "C22": -0.09, "C23": -0.18, "C25": -0.14, "C27": -0.16, "C29": -0.14, "C31": 0.48, "O35": -1.37}, "work_function_eV": {"clean": 4.21, "with_it": 3.71}, "largest_move_of_a_slab_atom_Å": 0.26, "wavenumbers_cm-1": "58i 39 53 57 74 82 102 120 138 143 147 164 173 200 205 214 232 241 249 264 278 291 303 316 317 331 355 380 398 461 552 584 590 597 601 618 625 632 643 711 727 774 779 804 824 838 847 861 886 916 927 961 993 1004 1005 1005 1020 1035 1050 1056 1063 1069 1128 1147 1209 1213 1217 1228 1238 1289 1338 1343 1353 1363 1369 1386 1399 1406 1416 1418 1432 1433 1442 1444 1485 1486 2770 2871 2899 2908 2957 2958 2964 2969 3008 3018 3039 3074 3083 3102 3119 3121 3132 3142 3143", "structure_Å": "Zr1 0.00 0.00 2.15; C2 -4.86 0.30 1.82; H3 -5.15 -0.69 2.22; H4 -5.73 0.96 2.04; C5 -3.66 0.88 2.47; C6 -3.25 2.26 2.40; H7 -3.83 3.04 1.91; C8 -2.05 2.41 3.07; H9 -1.52 3.34 3.22; C10 -1.64 1.11 3.58; H11 -1.14 1.05 4.55; C12 -2.70 0.20 3.23; H13 -2.81 -0.83 3.58; C14 0.95 2.48 1.92; H15 0.39 3.42 1.78; H16 0.58 2.11 2.89; H17 2.01 2.74 2.06; C18 3.49 1.12 3.24; H19 3.74 1.34 2.19; H20 3.28 2.07 3.75; H21 4.40 0.69 3.70; C22 2.37 0.14 3.38; C23 2.27 -1.11 2.71; H24 2.92 -1.47 1.93; C25 1.23 -1.86 3.32; H26 0.95 -2.87 3.05; C27 0.63 -1.05 4.32; H28 -0.20 -1.33 4.97; C29 1.33 0.19 4.35; H30 1.14 1.02 5.02; C31 -1.65 -2.90 2.67; H32 -2.72 -3.05 2.47; H33 -1.50 -2.68 3.73; H34 -1.12 -3.84 2.41; O35 -1.15 -1.83 1.86; Al(s) 0.97 -0.84 -1.06; Al(s) -1.40 -1.85 0.04; Al(s) 0.96 1.83 -0.07; Al(s) -3.78 -0.36 0.04; Al(s) -6.16 1.09 -0.05"}}, "notes": ["Whatever has over nine atoms other than H is in a wider cell than the rest. Each energy is taken against its own cell's clean slab."], "run_times": ["a search for a fragment's poses with the learned potential PET-MAD (175 atoms): 1,615 s on 16 vCPUs (AMD EPYC).", "a search for a step's saddles with the learned potential PET-MAD (175 atoms): 5,219 s on 16 vCPUs (Intel Xeon).", "rev-vdW-DF2 search for a saddle and its ends in our DFT code, with the learned potential PET-MAD choosing the steps, 2 runs (175 atoms): 1,858 to 3,699 s each on 16 vCPUs (AMD EPYC).", "rev-vdW-DF2 relaxation of a slab in our DFT code (140 atoms): 65 s on 16 vCPUs (AMD EPYC).", "rev-vdW-DF2 single point on a slab in our DFT code, with a search for lower electronic states, 3 runs (140 to 175 atoms): 54 to 494 s each on 16 vCPUs (AMD EPYC, Intel Xeon).", "r²SCAN+rVV10 single point on a slab in our DFT code, with a search for lower electronic states, 2 runs (140 to 175 atoms): 318 to 453 s each on 16 vCPUs (Intel Xeon).", "optB88-vdW single point on a slab in our DFT code, with a search for lower electronic states, 2 runs (140 to 175 atoms): 87 to 101 s each on 16 vCPUs (Intel Xeon).", "RPBE single point on a slab in our DFT code, with a search for lower electronic states, 2 runs (140 to 175 atoms): 33 to 67 s each on 16 vCPUs (AMD EPYC).", "searches for saddles and their ends with a learned potential, and not DFT (175 atoms): 22 s on one shared H100.", "rev-vdW-DF2 force constants of an adsorbate by finite differences in our DFT code, 6 runs (175 atoms): 1,181 to 2,990 s each on 16 vCPUs (AMD EPYC, Intel Xeon)."]}